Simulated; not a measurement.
{"formula": "Cu2GeF8", "space_group": "C2/m", "property": "band gap", "method": {"name": "HSE06, without phonons or spin–orbit coupling", "program": "dft", "known_error": "In our tests on 44 magnetic insulators of 3d metals, HSE06 missed the measured gap, mostly an edge of absorption, by 0.7 eV on average, and was usually too wide."}, "notes": ["Whether the gap is direct is judged in the zone of the magnetic cell, which is twice as large as the crystal's primitive cell and folds its bands.", "Excitations within a partly filled d shell can absorb light far below this gap.", "The remaining notes are on the crystal's structure and ground state.", "r²SCAN+rVV10 can choose the wrong magnetic order, or give one to a crystal that really has none."], "structure": {"cell": {"a": 7.805, "b": 7.155, "c": 4.712, "beta": 103.18}, "sites": [["Cu", "4i", 0.3207, 0, 0.5244], ["Ge", "2a", 0, 0, 0], ["F", "4i", 0.1646, 0, 0.783], ["F", "4i", 0.4468, 0, 0.2369], ["F", "8j", 0.1261, 0.1707, 0.2403]], "relaxed_in": "r²SCAN+rVV10", "starting_structure": "a calculated one from the Alexandria database"}, "values": {"band_gap_eV": 5.0, "gap_type": "indirect", "least_direct_gap_eV": 5.1, "sizes_of_the_largest_moments_within_atomic_spheres_μB": {"Cu": 0.81, "F": 0.12}}, "ground_state": {"method": "r²SCAN+rVV10", "program": "dft", "energy_above_hull_meV_per_atom": 84, "band_gap_eV": 1.81, "magnetic_order": "antiferromagnetic"}, "run_times": {"this_property": ["HSE06 single point with band energies (22 atoms, 30 k-points, bands at 5 k-points, spin-polarised): 52 s on 16 vCPUs (AMD EPYC)."]}}